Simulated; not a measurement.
{"formula": "Y3Mg2Sn", "space_group": "P-3m1", "property": "relaxed structure and formation energy", "method": {"name": "r²SCAN", "program": "dft", "known_error": "On alloys and other crystals with few anions or none in our tests, it missed measured formation enthalpies by 0.05 eV per atom and volumes by 1.5% on average. Its competing phases and elements may have used any of our builds. Put on one zero, their energies agreed within 0.13 meV per atom in nine of ten, but about one magnetic run in fifty ended in another state."}, "notes": ["A learned potential took the relaxation's first steps, and DFT finished it. No distortion of lower symmetry was looked for, except any that an order of spins or orbitals brings, so the crystal may be unstable against one.", "The values with spin–orbit coupling rest on a further run, with no atom moved. All the others leave it out.", "The hull is built from a list of measured and predicted phases of these elements, in the same method. Most of those were relaxed by a learned potential and then loosely by DFT, which in a few left the potential's cell as it was.", "In our tests the cohesive energies of 22 transition metals missed by 0.4 eV per atom on average, and a compound carries its elements' errors in proportion.", "The states at the Fermi level are averaged over about 0.1 eV.", "A label such as Y1 counts that element's sites, in the structure's order.", "The formation energy is relative to hcp Y (ferromagnetic in r²SCAN, unlike the real metal; the moments lower that metal by about 40 meV per Y atom), hcp Mg and grey Sn.", "Our list of phases has no other structure of this formula, so none was compared.", "r²SCAN puts grey tin, the reference for Sn, about 0.1 eV per atom too far below white tin, the metal (against the real difference in Mehl et al., arXiv:2010.07168). So a metal's formation energy can be about 0.1 eV too high for each Sn atom, as our fit to measured intermetallics also finds, with a wide scatter. That changes its energy above the hull only where elemental Sn is a competing phase."], "values": {"formation_energy_eV_per_atom": -0.382, "energy_above_hull_meV_per_atom": 64, "cohesive_energy_eV_per_atom": 3.56, "band_gap_eV": 0.0, "states_at_fermi_level_per_eV_per_atom": 0.56, "unenhanced_sommerfeld_coefficient_mJ_per_K2_per_mol_of_atoms": 1.33, "density_g_per_cm3": 4.49, "volume_Å3_per_atom": 26.74, "magnetic_order": "none", "formation_energy_with_spin_orbit_eV_per_atom": -0.382, "band_gap_with_spin_orbit_eV": 0.0, "states_at_fermi_level_with_spin_orbit_per_eV_per_atom": 0.56, "dimensions_of_bonding": 3, "is_polar": false, "nearest_neighbours_Å": {"Y–Mg": 3.17, "Y–Sn": 3.24}, "neighbours": {"Y1": "6 Mg at 3.21 Å, 2 Sn at 3.27 Å and 6 Y at 3.80 Å", "Y2": "5 Mg (1 at 3.17, 3 at 3.34 and 1 at 3.37 Å), 3 Sn at 3.24 Å and 6 Y (3 at 3.70 and 3 at 3.80 Å)", "Mg": "8 Y at 3.17 to 3.37 Å and 3 Mg at 3.59 Å", "Sn": "8 Y (6 at 3.24 and 2 at 3.27 Å) [cube]"}, "shortest_distances_of_other_pairs_Å": {"Mg–Sn": 3.86}, "lowest_mixture_of_other_formulas": [{"formula": "Y5Sn3", "space_group": "P6_3/mcm", "share_of_atoms": 0.444, "formation_energy_eV_per_atom": -0.866, "structure_is_from": "the Materials Project"}, {"formula": "YMg2", "space_group": "P6_3/mmc", "share_of_atoms": 0.333, "formation_energy_eV_per_atom": -0.108, "structure_is_from": "the Materials Project"}, {"formula": "YMg", "space_group": "Pm-3m", "share_of_atoms": 0.222, "formation_energy_eV_per_atom": -0.112, "structure_is_from": "the Materials Project"}], "energy_above_that_mixture_meV_per_atom": 64}, "structure": {"cell": {"a": 5.321, "c": 6.542}, "sites": [["Y", "1a", 0, 0, 0], ["Y", "2d", "1/3", "2/3", 0.3418], ["Mg", "2d", "1/3", "2/3", 0.8574], ["Sn", "1b", 0, 0, 0.5]], "relaxed_in": "r²SCAN", "before_relaxation": {"source": "a calculated one from the Alexandria database", "space_group": "P-3m1", "cell": {"a": 5.325, "c": 6.522}, "sites": [["Y", "1a", 0, 0, 0], ["Y", "2d", "1/3", "2/3", 0.3391], ["Mg", "2d", "1/3", "2/3", 0.8549], ["Sn", "1b", 0, 0, 0.5]]}}, "notes_on_the_results": {"notes": ["No lower state came from starting with parallel or opposed spins."]}, "run_times": {"relaxation_and_ground_state": ["The learned potential PET-MAD, first guess at the structure, which DFT may not use (6 atoms): 10 s on 4 vCPUs (Intel Xeon).", "r²SCAN single point, 10 runs: from 9 s (6 atoms, 288 k-points, light settings) to 33 s (6 atoms, 288 k-points, spin-polarised, light settings) on 4 vCPUs (Intel Xeon), summing to 3.1 min.", "r²SCAN single point (12 atoms, 144 k-points, spin-polarised, light settings): 6 s on 16 vCPUs (AMD EPYC).", "r²SCAN relaxation (6 atoms, 288 k-points, 5 steps): 26 s on 4 vCPUs (Intel Xeon).", "r²SCAN single point with band energies (6 atoms, 288 k-points, bands at 170 k-points): 30 s on 4 vCPUs (Intel Xeon).", "r²SCAN single point with density of states (6 atoms, 144 k-points, 1,152-point k-mesh for the density of states): 22 s on 4 vCPUs (Intel Xeon).", "r²SCAN+SOC single point with density of states (6 atoms, 144 k-points, 1,152-point k-mesh for the density of states): 12 s on 16 vCPUs (Intel Xeon).", "Together these used 23 vCPU-minutes."]}}